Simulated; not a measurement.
{"formula": "Ag4In3Sn2", "space_group": "C2/m", "property": "orbital make-up of the electronic states", "method": {"name": "r²SCAN, with Löwdin's projections of the states", "program": "our DFT code", "known_error": "In our tests on 61 crystals, our DFT code and VASP agreed within 0.05 eV on a centre and 1 point on a share nine times in ten, but another choice of orbitals often changes a share by 10 to 60% of itself, and typically moves a centre by 0.1 eV, or by 0.3 for an early metal's d and 0.7 for a metal's p."}, "notes": ["Our DFT code projects the states on free atoms' orbitals, made orthogonal by Löwdin's method, and our own script averages over energy, so counts and shares are approximate.", "A shell's centre is the mean energy of the middle 80% of its filled states, over all its element's atoms, and its marks are the means around their 10% and 90% points. Its count includes its share of the bonds, so a formally empty shell has one too.", "Energies are from the Fermi level, and states are counted down to −12 eV, or −17 for In 5s, In 5p, Sn 5s and Sn 5p. A shell may have gaps between its marks, so its centre is a mean and needn't be a level. Weight in a distant band can pull a mark far out, and the centre too.", "Densities of states are of both spins, and are converged to about 5%, except beside narrow peaks and in dips. Those at the Fermi level are averaged over about 0.1 eV, so beside a steep edge they take in its tail.", "The rest of the states lies in shells that aren't named, such as most elements' outer s, or in no orbital, as between the atoms. Most metals' empty p shells aren't projected on, so their neighbours' counts and shares take in part of that weight.", "These states are calculated without spin–orbit coupling, which would split In 5p and Sn 5p.", "The remaining notes are on the crystal's structure and ground state.", "r²SCAN puts grey tin, the reference for Sn, about 0.1 eV per atom too far below white tin, the metal (against the real difference in Mehl et al., arXiv:2010.07168). So a metal's formation energy can be about 0.1 eV too high for each Sn atom, as our fit to measured intermetallics also finds, with a wide scatter. That changes its energy above the hull only where elemental Sn is a competing phase."], "structure": {"cell": {"a": 9.882, "b": 4.558, "c": 9.65, "beta": 106.77}, "sites": [["Ag", "4i", 0.1086, 0, 0.6271], ["Ag", "4i", 0.353, 0, 0.8655], ["In", "2a", 0, 0, 0], ["In", "4i", 0.3757, 0, 0.5678], ["Sn", "4i", 0.3452, 0, 0.1752]], "relaxed_in": "r²SCAN", "starting_structure": "a calculated one from the Alexandria database"}, "values": {"filled_shells": {"Ag 4d": {"electrons_per_atom": 9.8, "centre_eV": -5.27, "lower_mark_eV": -6.2, "upper_mark_eV": -4.3}, "In 5s": {"electrons_per_atom": 1.4, "centre_eV": -5.2, "lower_mark_eV": -8.4, "upper_mark_eV": -1.1}, "In 5p": {"electrons_per_atom": 2.0, "centre_eV": -3.47, "lower_mark_eV": -7.8, "upper_mark_eV": -0.6}, "Sn 5s": {"electrons_per_atom": 1.6, "centre_eV": -7.02, "lower_mark_eV": -9.3, "upper_mark_eV": -1.9}, "Sn 5p": {"electrons_per_atom": 2.7, "centre_eV": -3.03, "lower_mark_eV": -6.6, "upper_mark_eV": -0.6}}, "states_at_the_fermi_level_per_eV_per_atom": 0.35, "mean_states_per_eV_per_atom_in_ranges_from_the_fermi_level": {"−1.5 to 0 eV": 0.36, "−0.3 to 0 eV": 0.35, "0 to 0.3 eV": 0.35, "0 to 1.5 eV": 0.37}, "shares_at_the_fermi_level_percent": {"In 5p": 32, "Sn 5p": 30, "In 5s": 13, "Ag 4d": 8, "Sn 5s": 6, "the rest": 11}, "states_at_the_fermi_level_per_eV_per_atom_of_its_element": {"Ag 4d": 0.062, "In 5s": 0.14, "In 5p": 0.34, "Sn 5s": 0.095, "Sn 5p": 0.48}}, "ground_state": {"method": "r²SCAN", "program": "our DFT code", "energy_above_hull_meV_per_atom": 112, "magnetic_order": "none"}, "notes_on_the_results": {"notes": ["Within 1.5 eV of the Fermi level the density of states, per eV and atom and averaged over about 0.1 eV, is highest (0.42) at −1.40 eV. Within 1.5 eV of the Fermi level it is lowest (0.32) at +0.45 eV."]}, "run_times": {"this_property": ["Our DFT code, r²SCAN single point with density of states (9 atoms, 324 k-points, 1,792-point k-mesh for the density of states): 65 s on 16 vCPUs (Intel Xeon)."]}}